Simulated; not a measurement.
{"formula": "Y3Mg2CrS8", "space_group": "R-3m", "property": "orbital make-up of the electronic states", "method": {"name": "r²SCAN, with Löwdin's projections of the states", "program": "our DFT code", "known_error": "In our tests on 61 crystals, our DFT code and VASP agreed within 0.05 eV on a centre and 1 point on a share nine times in ten, but another choice of orbitals often changes a share by 10 to 60% of itself, and typically moves a centre by 0.1 eV, or by 0.3 for an early metal's d and 0.7 for a metal's p."}, "notes": ["Our DFT code projects the states on free atoms' orbitals, made orthogonal by Löwdin's method, and our own script averages over energy, so counts and shares are approximate.", "A shell's centre is the mean energy of the middle 80% of its filled states, over all its element's atoms, and its marks are the means around their 10% and 90% points. Its count includes its share of the bonds, so a formally empty shell has one too.", "Energies are from the valence-band top, and states are counted down to −17 eV. A shell may have gaps between its marks, so its centre is a mean and needn't be a level. Weight in a distant band can pull a mark far out, and the centre too.", "The shares of the highest filled and the lowest empty state are means over any states that are degenerate with them. Those within 0.3 eV can differ, since a flatter band nearby can outweigh that state.", "The rest of the states lies in shells that aren't named, such as most elements' outer s, or in no orbital, as between the atoms. Most metals' empty p shells aren't projected on, so their neighbours' counts and shares take in part of that weight.", "The d shell of Y is wide enough to take in part of the neighbours' states, so its weight in the filled states can be too high.", "The remaining notes are on the crystal's structure and ground state.", "r²SCAN can choose the wrong magnetic order, or give one to a crystal that really has none."], "caution": "The crystal's structure or ground state is in some doubt; see the notes after the results.", "structure": {"cell": {"a": 7.756, "c": 18.717}, "sites": [["Y", "9d", 0.5, 0, 0.5], ["Mg", "6c", 0, 0, 0.3741], ["Cr", "3a", 0, 0, 0], ["S", "6c", 0, 0, 0.2455], ["S", "18h", 0.1533, 0.8467, 0.0771]], "relaxed_in": "r²SCAN", "starting_structure": "a calculated one from the Materials Project"}, "values": {"filled_shells": {"Y 4d": {"electrons_per_atom": 1.7, "centre_eV": null, "lower_mark_eV": null, "upper_mark_eV": -1.0}, "Cr 3d": {"electrons_per_atom": 4.6, "centre_eV": -1.71, "lower_mark_eV": -3.7, "upper_mark_eV": -0.4}, "S 3p": {"electrons_per_atom": 4.9, "centre_eV": -1.82, "lower_mark_eV": -3.3, "upper_mark_eV": -0.5}}, "shares_within_0.3_eV_of_the_valence_band_top_percent": {"S 3p": 85, "Cr 3d": 11, "Y 4d": 2, "the rest": 2}, "shares_within_0.3_eV_of_the_conduction_band_bottom_percent": {"Cr 3d": 55, "S 3p": 27, "Y 4d": 5, "the rest": 13}, "shares_of_the_highest_filled_state_percent": {"S 3p": 98, "the rest": 2}, "shares_of_the_lowest_empty_state_percent": {"Cr 3d": 58, "S 3p": 22, "Y 4d": 3, "the rest": 16}}, "ground_state": {"method": "r²SCAN", "program": "our DFT code", "energy_above_hull_meV_per_atom": 60, "magnetic_order": "antiferromagnetic"}, "notes_on_the_results": {"notes": ["Part of Y 4d lies far down, among the s bands, which pull its lower mark down to −11.5 eV, and can pull its centre too, which comes out at −3.24 eV, so neither is given as a value.", "The remaining notes are on the crystal's structure and ground state.", "Without a U, the gap in r²SCAN of a compound with moments on an open d shell can be several times too narrow."]}, "run_times": {"this_property": ["Our DFT code, r²SCAN single point with density of states (28 atoms, 48 k-points, 280-point k-mesh for the density of states, spin-polarised): 84 s on 16 vCPUs (AMD EPYC)."]}}